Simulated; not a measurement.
{"formula": "K2AgIn3Se6", "space_group": "C2/c", "property": "relaxed structure and ground state", "method": {"name": "vdW-DF3-opt2", "program": "VASP 6.6.1", "in_general": "The crystal is relaxed with density functional theory in VASP, a plane-wave PAW code, using vdW-DF3-opt2, a nonlocal van der Waals functional, with spin. DFT starts from a learned potential's guess (PET-MAD or PET-OMat) where that lies near the starting structure, and from the starting structure too where the guess goes far. A few collinear magnetic orders are tried wherever a moment survives, and the relaxation keeps the starting symmetry unless such an order lowers it. All this is at 0 K, for perfectly ordered crystals, without zero-point energy, spin–orbit coupling or a Hubbard U. VASP gives the energies, forces and stresses, and our own optimiser moves the atoms and the cell, with the stress corrected for the finite cutoff."}, "structure": {"cell": {"a": 11.702, "b": 11.7, "c": 21.323, "beta": 98.17}, "sites": [["K", "8f", 0.0702, 0.178, 0.0834], ["K", "8f", 0.1554, 0.4496, 0.4165], ["Ag", "4e", 0, 0.0626, 0.25], ["Ag", "4e", 0, 0.5665, 0.25], ["In", "8f", 0.0357, 0.1843, 0.8905], ["In", "8f", 0.2126, 0.4366, 0.6101], ["In", "8f", 0.2473, 0.1861, 0.75], ["Se", "8f", 0.0408, 0.3387, 0.5366], ["Se", "8f", 0.0973, 0.4251, 0.1738], ["Se", "8f", 0.1186, 0.0514, 0.6734], ["Se", "8f", 0.1383, 0.2021, 0.3268], ["Se", "8f", 0.1528, 0.0319, 0.9637], ["Se", "8f", 0.157, 0.3185, 0.8271]], "relaxed_in": "vdW-DF3-opt2", "starting_structure": "a calculated one from the Materials Project", "before_relaxation": {"space_group": "C2/c", "cell": {"a": 11.748, "b": 11.724, "c": 21.384, "beta": 98.1}, "sites": [["K", "8f", 0.0699, 0.1773, 0.0831], ["K", "8f", 0.1549, 0.4498, 0.4168], ["Ag", "4e", 0, 0.0625, 0.25], ["Ag", "4e", 0, 0.5653, 0.25], ["In", "8f", 0.0351, 0.1862, 0.8886], ["In", "8f", 0.2146, 0.4369, 0.6117], ["In", "8f", 0.2471, 0.186, 0.75], ["Se", "8f", 0.0483, 0.334, 0.5393], ["Se", "8f", 0.1006, 0.4261, 0.1748], ["Se", "8f", 0.1171, 0.0544, 0.6744], ["Se", "8f", 0.1397, 0.201, 0.3254], ["Se", "8f", 0.1564, 0.0385, 0.9609], ["Se", "8f", 0.1556, 0.3175, 0.8257]]}}, "values": {"volume_Å3_per_atom": 30.1, "density_g_per_cm3": 4.62, "formation_energy_eV_per_atom": -0.726, "band_gap_eV": 0.98, "least_direct_gap_eV": 0.98, "magnetic_order": "none"}, "notes_on_the_results": {"notes": ["Relaxed K₂AgIn₃Se₆: space group C2/c, 48 atoms in the primitive cell, 30.10 Å³ per atom, 4.62 g/cm³", "Neighbours: K1 and K2 have 7 Se at 3.29 to 3.62 Å. Ag1 and Ag2 have 4 Se at 2.65 to 2.69 Å [AgSe₄ tetrahedron, angles 104 to 120°]. In1, In2 and In3 have 4 Se at 2.59 to 2.63 Å [InSe₄ tetrahedron, angles 99 to 121°]. Se1 and Se5 have 2 In at 2.62 to 2.63 Å (104° apart) and 3 K at 3.29 to 3.62 Å. Se2, Se3, Se4 and Se6 have 2 In at 2.59 to 2.62 Å, 1 Ag at 2.65 to 2.69 Å and 2 K at 3.30 to 3.48 Å. The shortest K–Ag distance is 3.99 Å.", "Formation energy: −0.726 eV per atom, from bcc K (space group Im-3m), fcc Ag (space group Fm-3m), tetragonal In (space group I4/mmm) and trigonal Se (space group P3_121).", "Magnetism: no moments survive from a start with parallel spins.", "Band gap (vdW-DF3-opt2): 0.98 eV, direct, at Γ."]}, "run_times": {"this_calculation": ["The learned potential PET-MAD, first guess at the structure, which DFT may not use (48 atoms): 10 s on 4 vCPUs (AMD EPYC).", "VASP, vdW-DF3-opt2 single point, 3 runs (48 atoms): from 15 min (9 k-points, spin-polarised, light settings) to 51 min (32 k-points) on 32 vCPUs, summing to 1.7 h.", "The learned potential PET-OMat, finite-difference Hessian to precondition DFT's relaxation (48 atoms): 14 s on 4 vCPUs (Intel Xeon).", "VASP, vdW-DF3-opt2 relaxation (48 atoms, 9 k-points, 4 steps): 37 min on 32 vCPUs (AMD EPYC).", "VASP, vdW-DF3-opt2 single point with band energies (48 atoms, 16 k-points, bands at 56 k-points): 1.8 h on 32 vCPUs (AMD EPYC).", "Together these used 132 vCPU-hours."]}}